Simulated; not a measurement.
{"series": "A molecule parts over two of the surface's atoms (the proton's relay: none; the surface: hydroxylated anatase TiO₂(001), with 4.7 terminal OH per nm²; the atoms to which its halves are drawn: Ti and O)", "what_changes": "the etchant", "about": "These values are gathered from the members' own records, and the series may have further members that aren't given here. A pair of members is compared in the methods that have both. The methods disagree on it if two put it in opposite orders, each by more than any stated margin, and it's otherwise too close to tell if one is within that margin. Signs are counted likewise. A percentage is null where the mean size is within the margin. Agreement between methods doesn't show that they're right.", "quantities": [{"quantity": "the barrier from the lowest earlier minimum on the surface to the saddle, in eV", "methods_and_checks": ["Plane-wave PAW DFT on slabs in the DFT code, with no zero-point terms. A learned potential proposed the structures, r²SCAN+rVV10 converged them, and any other method is a single point on those. This sort of step hasn't been checked against measurements. Where 17 saddles from the same search were set against experiments, mostly for small molecules on silicon and metals, r²SCAN+rVV10's energy from the gas was off by 0.38 eV on average (70% of their mean size), and too low in 16. RPBE has no dispersion term, so can put a state that dispersion binds, as it does a large adsorbed molecule, far too high. The methods' agreement is therefore also counted without it."], "members": [{"member": "HBr", "note": "Its own record lists a doubt. It counts from an adsorbed form off the path, in which the gas lies 5.4 Å from the nearest of the surface's reacting atoms, and 0.15 eV of it in r²SCAN+rVV10 is only the rise from there to the path's start.", "r²SCAN+rVV10": 0.3, "HSE06-D3(BJ)": 0.31, "rev-vdW-DF2": 0.36, "RPBE": 0.5, "ωB97M-V": 0.37}, {"member": "HCl", "note": "Its own record lists a doubt. It counts from an adsorbed form off the path, in which the gas lies 6.8 Å from the nearest of the surface's reacting atoms, and 0.24 eV of it in r²SCAN+rVV10 is only the rise from there to the path's start.", "r²SCAN+rVV10": 0.43, "HSE06-D3(BJ)": 0.45, "rev-vdW-DF2": 0.49, "RPBE": 0.65, "ωB97M-V": 0.46}, {"member": "HF", "note": "Its own record lists a doubt. It counts from an adsorbed form off the path, in which the gas lies 6.9 Å from the nearest of the surface's reacting atoms, and 0.38 eV of it in r²SCAN+rVV10 is only the rise from there to the path's start.", "r²SCAN+rVV10": 0.51, "HSE06-D3(BJ)": 0.59, "rev-vdW-DF2": 0.58, "RPBE": 0.73, "ωB97M-V": 0.53}], "agreement": {"margin": 0.03, "all methods but RPBE": {"on_each_member's_sign": {"agree": 3, "disagree": 0}, "on_each_pair's_order": {"agree": 3, "disagree": 0}}, "all methods": {"on_each_member's_sign": {"agree": 3, "disagree": 0}, "on_each_pair's_order": {"agree": 3, "disagree": 0}}, "HSE06-D3(BJ) against r²SCAN+rVV10": {"on_each_member's_sign": {"agree": 3, "disagree": 0}, "on_each_pair's_order": {"agree": 3, "disagree": 0}, "mean_difference": 0.0367, "mean_absolute_difference_as_percent_of_the_mean_size": 8.9, "mean_absolute_difference_in_changes_between_members_as_percent_of_their_mean_size": 33.3}, "rev-vdW-DF2 against r²SCAN+rVV10": {"on_each_member's_sign": {"agree": 3, "disagree": 0}, "on_each_pair's_order": {"agree": 3, "disagree": 0}, "mean_difference": 0.0633, "mean_absolute_difference_as_percent_of_the_mean_size": 15.3, "mean_absolute_difference_in_changes_between_members_as_percent_of_their_mean_size": 4.8}, "ωB97M-V against r²SCAN+rVV10": {"on_each_member's_sign": {"agree": 3, "disagree": 0}, "on_each_pair's_order": {"agree": 3, "disagree": 0}, "mean_difference": 0.04, "mean_absolute_difference_as_percent_of_the_mean_size": 9.7, "mean_absolute_difference_in_changes_between_members_as_percent_of_their_mean_size": 23.8}, "RPBE against r²SCAN+rVV10": {"on_each_member's_sign": {"agree": 3, "disagree": 0}, "on_each_pair's_order": {"agree": 3, "disagree": 0}, "mean_difference": 0.213, "mean_absolute_difference_as_percent_of_the_mean_size": 51.6, "mean_absolute_difference_in_changes_between_members_as_percent_of_their_mean_size": 9.5}}}, {"quantity": "the largest rise on the whole way from the reactants to the products, any desorption included, in eV", "methods_and_checks": ["Plane-wave PAW DFT on slabs in the DFT code, with no zero-point terms. A learned potential proposed the structures, r²SCAN+rVV10 converged them, and any other method is a single point on those. This sort of step hasn't been checked against measurements. Where 17 saddles from the same search were set against experiments, mostly for small molecules on silicon and metals, r²SCAN+rVV10's energy from the gas was off by 0.38 eV on average (70% of their mean size), and too low in 16. RPBE has no dispersion term, so can put a state that dispersion binds, as it does a large adsorbed molecule, far too high. The methods' agreement is therefore also counted without it."], "members": [{"member": "HBr", "note": "Its own record lists a doubt. It counts from an adsorbed form off the path, in which the gas lies 5.4 Å from the nearest of the surface's reacting atoms, and 0.15 eV of it in r²SCAN+rVV10 is only the rise from there to the path's start.", "r²SCAN+rVV10": 0.3, "HSE06-D3(BJ)": 0.31, "rev-vdW-DF2": 0.36, "RPBE": 0.5, "ωB97M-V": 0.37}, {"member": "HCl", "note": "Its own record lists a doubt. It counts from an adsorbed form off the path, in which the gas lies 6.8 Å from the nearest of the surface's reacting atoms, and 0.24 eV of it in r²SCAN+rVV10 is only the rise from there to the path's start.", "r²SCAN+rVV10": 0.43, "HSE06-D3(BJ)": 0.45, "rev-vdW-DF2": 0.49, "RPBE": 0.65, "ωB97M-V": 0.46}, {"member": "HF", "note": "Its own record lists a doubt. It counts from an adsorbed form off the path, in which the gas lies 6.9 Å from the nearest of the surface's reacting atoms, and 0.38 eV of it in r²SCAN+rVV10 is only the rise from there to the path's start.", "r²SCAN+rVV10": 0.51, "HSE06-D3(BJ)": 0.59, "rev-vdW-DF2": 0.58, "RPBE": 0.73, "ωB97M-V": 0.53}], "agreement": {"margin": 0.03, "all methods but RPBE": {"on_each_member's_sign": {"agree": 3, "disagree": 0}, "on_each_pair's_order": {"agree": 3, "disagree": 0}}, "all methods": {"on_each_member's_sign": {"agree": 3, "disagree": 0}, "on_each_pair's_order": {"agree": 3, "disagree": 0}}, "HSE06-D3(BJ) against r²SCAN+rVV10": {"on_each_member's_sign": {"agree": 3, "disagree": 0}, "on_each_pair's_order": {"agree": 3, "disagree": 0}, "mean_difference": 0.0367, "mean_absolute_difference_as_percent_of_the_mean_size": 8.9, "mean_absolute_difference_in_changes_between_members_as_percent_of_their_mean_size": 33.3}, "rev-vdW-DF2 against r²SCAN+rVV10": {"on_each_member's_sign": {"agree": 3, "disagree": 0}, "on_each_pair's_order": {"agree": 3, "disagree": 0}, "mean_difference": 0.0633, "mean_absolute_difference_as_percent_of_the_mean_size": 15.3, "mean_absolute_difference_in_changes_between_members_as_percent_of_their_mean_size": 4.8}, "ωB97M-V against r²SCAN+rVV10": {"on_each_member's_sign": {"agree": 3, "disagree": 0}, "on_each_pair's_order": {"agree": 3, "disagree": 0}, "mean_difference": 0.04, "mean_absolute_difference_as_percent_of_the_mean_size": 9.7, "mean_absolute_difference_in_changes_between_members_as_percent_of_their_mean_size": 23.8}, "RPBE against r²SCAN+rVV10": {"on_each_member's_sign": {"agree": 3, "disagree": 0}, "on_each_pair's_order": {"agree": 3, "disagree": 0}, "mean_difference": 0.213, "mean_absolute_difference_as_percent_of_the_mean_size": 51.6, "mean_absolute_difference_in_changes_between_members_as_percent_of_their_mean_size": 9.5}}}, {"quantity": "the saddle's energy from the gas, in eV", "methods_and_checks": ["Plane-wave PAW DFT on slabs in the DFT code, with no zero-point terms. A learned potential proposed the structures, r²SCAN+rVV10 converged them, and any other method is a single point on those. This sort of step hasn't been checked against measurements. Where 17 saddles from the same search were set against experiments, mostly for small molecules on silicon and metals, r²SCAN+rVV10's energy from the gas was off by 0.38 eV on average (70% of their mean size), and too low in 16. RPBE has no dispersion term, so can put a state that dispersion binds, as it does a large adsorbed molecule, far too high. The methods' agreement is therefore also counted without it."], "members": [{"member": "HBr", "note": "Its own record lists a doubt.", "r²SCAN+rVV10": -0.14, "HSE06-D3(BJ)": -0.17, "rev-vdW-DF2": -0.05, "RPBE": 0.39, "ωB97M-V": 0.04}, {"member": "HCl", "note": "Its own record lists a doubt.", "r²SCAN+rVV10": -0.09, "HSE06-D3(BJ)": -0.09, "rev-vdW-DF2": 0.0, "RPBE": 0.44, "ωB97M-V": 0.08}, {"member": "HF", "note": "Its own record lists a doubt.", "r²SCAN+rVV10": -0.24, "HSE06-D3(BJ)": -0.12, "rev-vdW-DF2": -0.12, "RPBE": 0.28, "ωB97M-V": -0.1}], "agreement": {"margin": 0.03, "all methods but RPBE": {"on_each_member's_sign": {"agree": 1, "disagree": 2}, "on_each_pair's_order": {"agree": 1, "disagree": 1, "too_close_to_tell": 1}}, "all methods": {"on_each_member's_sign": {"agree": 0, "disagree": 3}, "on_each_pair's_order": {"agree": 1, "disagree": 1, "too_close_to_tell": 1}}, "HSE06-D3(BJ) against r²SCAN+rVV10": {"on_each_member's_sign": {"agree": 3, "disagree": 0}, "on_each_pair's_order": {"agree": 1, "disagree": 1, "too_close_to_tell": 1}, "mean_difference": 0.03, "mean_absolute_difference_as_percent_of_the_mean_size": 31.9, "mean_absolute_difference_in_changes_between_members_as_percent_of_their_mean_size": 100.0}, "rev-vdW-DF2 against r²SCAN+rVV10": {"on_each_member's_sign": {"agree": 2, "disagree": 0, "too_close_to_tell": 1}, "on_each_pair's_order": {"agree": 3, "disagree": 0}, "mean_difference": 0.1, "mean_absolute_difference_as_percent_of_the_mean_size": 63.8, "mean_absolute_difference_in_changes_between_members_as_percent_of_their_mean_size": 20.0}, "ωB97M-V against r²SCAN+rVV10": {"on_each_member's_sign": {"agree": 1, "disagree": 2}, "on_each_pair's_order": {"agree": 3, "disagree": 0}, "mean_difference": 0.163, "mean_absolute_difference_as_percent_of_the_mean_size": 104.3, "mean_absolute_difference_in_changes_between_members_as_percent_of_their_mean_size": 26.7}, "RPBE against r²SCAN+rVV10": {"on_each_member's_sign": {"agree": 0, "disagree": 3}, "on_each_pair's_order": {"agree": 3, "disagree": 0}, "mean_difference": 0.527, "mean_absolute_difference_as_percent_of_the_mean_size": 336.2, "mean_absolute_difference_in_changes_between_members_as_percent_of_their_mean_size": 6.7}}}, {"quantity": "the adsorption energy, in eV", "methods_and_checks": ["Plane-wave PAW DFT on slabs in the DFT code, with no zero-point terms. A learned potential proposed the structures, r²SCAN+rVV10 converged them, and any other method is a single point on those. This sort of step hasn't been checked against measurements. Where 17 saddles from the same search were set against experiments, mostly for small molecules on silicon and metals, r²SCAN+rVV10's energy from the gas was off by 0.38 eV on average (70% of their mean size), and too low in 16. RPBE has no dispersion term, so can put a state that dispersion binds, as it does a large adsorbed molecule, far too high. The methods' agreement is therefore also counted without it."], "members": [{"member": "HBr", "note": "Its own record lists a doubt.", "r²SCAN+rVV10": -0.44, "HSE06-D3(BJ)": -0.48, "rev-vdW-DF2": -0.41, "RPBE": -0.11, "ωB97M-V": -0.33}, {"member": "HCl", "note": "Its own record lists a doubt.", "r²SCAN+rVV10": -0.53, "HSE06-D3(BJ)": -0.54, "rev-vdW-DF2": -0.49, "RPBE": -0.21, "ωB97M-V": -0.38}, {"member": "HF", "note": "Its own record lists a doubt.", "r²SCAN+rVV10": -0.75, "HSE06-D3(BJ)": -0.71, "rev-vdW-DF2": -0.7, "RPBE": -0.45, "ωB97M-V": -0.63}], "agreement": {"margin": 0.03, "all methods but RPBE": {"on_each_member's_sign": {"agree": 3, "disagree": 0}, "on_each_pair's_order": {"agree": 3, "disagree": 0}}, "all methods": {"on_each_member's_sign": {"agree": 3, "disagree": 0}, "on_each_pair's_order": {"agree": 3, "disagree": 0}}, "HSE06-D3(BJ) against r²SCAN+rVV10": {"on_each_member's_sign": {"agree": 3, "disagree": 0}, "on_each_pair's_order": {"agree": 3, "disagree": 0}, "mean_difference": -0.00333, "mean_absolute_difference_as_percent_of_the_mean_size": 5.2, "mean_absolute_difference_in_changes_between_members_as_percent_of_their_mean_size": 25.8}, "rev-vdW-DF2 against r²SCAN+rVV10": {"on_each_member's_sign": {"agree": 3, "disagree": 0}, "on_each_pair's_order": {"agree": 3, "disagree": 0}, "mean_difference": 0.04, "mean_absolute_difference_as_percent_of_the_mean_size": 7.0, "mean_absolute_difference_in_changes_between_members_as_percent_of_their_mean_size": 6.5}, "ωB97M-V against r²SCAN+rVV10": {"on_each_member's_sign": {"agree": 3, "disagree": 0}, "on_each_pair's_order": {"agree": 3, "disagree": 0}, "mean_difference": 0.127, "mean_absolute_difference_as_percent_of_the_mean_size": 22.1, "mean_absolute_difference_in_changes_between_members_as_percent_of_their_mean_size": 12.9}, "RPBE against r²SCAN+rVV10": {"on_each_member's_sign": {"agree": 3, "disagree": 0}, "on_each_pair's_order": {"agree": 3, "disagree": 0}, "mean_difference": 0.317, "mean_absolute_difference_as_percent_of_the_mean_size": 55.2, "mean_absolute_difference_in_changes_between_members_as_percent_of_their_mean_size": 9.7}}}, {"quantity": "the reaction energy, in eV", "methods_and_checks": ["Plane-wave PAW DFT on slabs in the DFT code, with no zero-point terms. A learned potential proposed the structures, r²SCAN+rVV10 converged them, and any other method is a single point on those. This sort of step hasn't been checked against measurements. Where 17 saddles from the same search were set against experiments, mostly for small molecules on silicon and metals, r²SCAN+rVV10's energy from the gas was off by 0.38 eV on average (70% of their mean size), and too low in 16. RPBE has no dispersion term, so can put a state that dispersion binds, as it does a large adsorbed molecule, far too high. The methods' agreement is therefore also counted without it."], "members": [{"member": "HBr", "note": "Its own record lists a doubt. Its path ends as Br (on 1 Ti) + H (on 1 O). It's to the lowest product found, which is at another bond or site than the path. The path's own is -0.54 eV in r²SCAN+rVV10. The lowest product also has Ti107–O115 formed, which its energy includes. r²SCAN+rVV10 chose that product, and in RPBE the record's other one is lower.", "r²SCAN+rVV10": -0.71, "HSE06-D3(BJ)": -0.63, "rev-vdW-DF2": -0.47, "RPBE": 0.24, "ωB97M-V": -0.64}, {"member": "HCl", "note": "Its own record lists a doubt. Its path ends as Cl (on 1 Ti) + H (on 1 O). It's to the lowest product found. The path's own is -0.46 eV in r²SCAN+rVV10. The lowest product also has Ti106–O116 formed, which its energy includes.", "r²SCAN+rVV10": -0.7, "HSE06-D3(BJ)": -0.6, "rev-vdW-DF2": -0.48, "RPBE": 0.12, "ωB97M-V": -0.69}, {"member": "HF", "note": "Its own record lists a doubt. Its path ends as F (on 1 Ti) + H (on 1 O). It's to the lowest product found. The path's own is -0.61 eV in r²SCAN+rVV10. The lowest product also has Ti106–O116 formed, which its energy includes.", "r²SCAN+rVV10": -0.81, "HSE06-D3(BJ)": -0.59, "rev-vdW-DF2": -0.58, "RPBE": -0.11, "ωB97M-V": -0.81}], "agreement": {"margin": 0.03, "all methods but RPBE": {"on_each_member's_sign": {"agree": 3, "disagree": 0}, "on_each_pair's_order": {"agree": 0, "disagree": 1, "too_close_to_tell": 2}}, "all methods": {"on_each_member's_sign": {"agree": 1, "disagree": 2}, "on_each_pair's_order": {"agree": 0, "disagree": 1, "too_close_to_tell": 2}}, "HSE06-D3(BJ) against r²SCAN+rVV10": {"on_each_member's_sign": {"agree": 3, "disagree": 0}, "on_each_pair's_order": {"agree": 0, "disagree": 1, "too_close_to_tell": 2}, "mean_difference": 0.133, "mean_absolute_difference_as_percent_of_the_mean_size": 18.0, "mean_absolute_difference_in_changes_between_members_as_percent_of_their_mean_size": 127.3}, "rev-vdW-DF2 against r²SCAN+rVV10": {"on_each_member's_sign": {"agree": 3, "disagree": 0}, "on_each_pair's_order": {"agree": 2, "disagree": 0, "too_close_to_tell": 1}, "mean_difference": 0.23, "mean_absolute_difference_as_percent_of_the_mean_size": 31.1, "mean_absolute_difference_in_changes_between_members_as_percent_of_their_mean_size": 18.2}, "ωB97M-V against r²SCAN+rVV10": {"on_each_member's_sign": {"agree": 3, "disagree": 0}, "on_each_pair's_order": {"agree": 2, "disagree": 0, "too_close_to_tell": 1}, "mean_difference": 0.0267, "mean_absolute_difference_as_percent_of_the_mean_size": 3.6, "mean_absolute_difference_in_changes_between_members_as_percent_of_their_mean_size": 63.6}, "RPBE against r²SCAN+rVV10": {"on_each_member's_sign": {"agree": 1, "disagree": 2}, "on_each_pair's_order": {"agree": 2, "disagree": 0, "too_close_to_tell": 1}, "mean_difference": 0.823, "mean_absolute_difference_as_percent_of_the_mean_size": 111.3, "mean_absolute_difference_in_changes_between_members_as_percent_of_their_mean_size": 227.3}}}]}